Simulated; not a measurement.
{"formula": "C10H13NO5", "space_group": "P-1", "property": "band gap", "method": {"name": "HSE06, without phonons or spin–orbit coupling, but for the values that name the coupling", "program": "dft", "known_error": ""}, "notes": ["HSE06's band edges were sought on its k-mesh, at points where the ground state's bands lie at or near their edges, and where its own levels pointed to a narrower gap. So a place that symmetry doesn't fix is usually taken from those bands, and is only rough.", "Coordinates of k are in the reciprocal axes of the conventional cell."], "structure": {"cell": {"a": 7.525, "b": 7.562, "c": 9.812, "alpha": 79.34, "beta": 87.39, "gamma": 65.99}, "sites": [["C", "2i", 0.0096, 0.1509, 0.1484], ["C", "2i", 0.0561, 0.947, 0.7431], ["C", "2i", 0.1047, 0.7638, 0.9751], ["C", "2i", 0.1383, 0.5805, 0.2013], ["C", "2i", 0.2337, 0.9643, 0.7561], ["C", "2i", 0.2885, 0.7722, 0.9888], ["C", "2i", 0.3212, 0.5787, 0.2199], ["C", "2i", 0.3478, 0.879, 0.8753], ["C", "2i", 0.403, 0.3346, 0.8579], ["C", "2i", 0.397, 0.6743, 0.1158], ["H", "2i", 0.0304, 0.9862, 0.3526], ["H", "2i", -0.0071, 0.7026, 0.5376], ["H", "2i", 0.072, 0.5107, 0.2811], ["H", "2i", 0.1031, 0.3313, 0.9287], ["H", "2i", 0.1465, 0.1646, 0.1563], ["H", "2i", 0.1886, 0.5361, 0.6015], ["H", "2i", 0.2799, 0.0473, 0.6709], ["H", "2i", 0.3155, 0.0361, 0.4315], ["H", "2i", 0.3631, 0.2147, 0.4398], ["H", "2i", 0.3112, 0.7323, 0.4933], ["H", "2i", 0.4026, 0.501, 0.3163], ["H", "2i", 0.4856, 0.8896, 0.8833], ["H", "2i", 0.4845, 0.7266, 0.3933], ["O", "2i", 0.1316, 0.6372, 0.5198], ["O", "2i", 0.2597, 0.181, 0.4126], ["O", "2i", 0.2987, 0.332, 0.9612], ["O", "2i", 0.3535, 0.3481, 0.7345], ["O", "2i", 0.416, 0.7789, 0.4745], ["N", "2i", 0.0377, 0.6702, 0.0837]], "relaxed_in": "r²SCAN+rVV10", "starting_structure": "a measured one from the Crystallography Open Database"}, "values": {"band_gap_eV": 3.39, "gap_type": "indirect", "valence_top_at": "zone-boundary point k = (0, 0.5, 0)", "conduction_bottom_at": "zone-boundary point k = (0.5, 0.5, 0)", "least_direct_gap_eV": 3.49, "least_direct_gap_at": "near k = (0.25, 0.59, 0.16)", "band_gap_with_spin_orbit_eV": 3.39}, "ground_state": {"method": "r²SCAN+rVV10", "program": "dft", "energy_above_hull_meV_per_atom": 135, "band_gap_eV": 2.7, "magnetic_order": "none"}, "notes_on_the_results": {"notes": ["Spin–orbit coupling doesn't change the gap in r²SCAN on this structure, and so is taken not to change HSE06's.", "The remaining notes are on the crystal's structure and ground state.", "Its volume ends 9% smaller than in the measured structure from which it began. The calculation leaves out thermal and zero-point expansion."]}, "run_times": {"this_property": ["HSE06 single point with band energies (58 atoms, 18 k-points, bands at 7 k-points): 25 s on 32 vCPUs (AMD EPYC).", "r²SCAN single point, 2 runs (58 atoms): 6 s (18 k-points) and 15 s (80 k-points) on 16 vCPUs (AMD EPYC).", "r²SCAN single point with band energies, 3 runs (58 atoms, 18 k-points): from 12 s (bands at 45 k-points) to 24 s (bands at 107 k-points) on 16 vCPUs (AMD EPYC), summing to 51 s.", "r²SCAN+SOC single point with band energies (58 atoms, 18 k-points, with a search for the band edges over many further k-points): 22 s on 16 vCPUs (AMD EPYC).", "Together these used 38 vCPU-minutes.", "Of these, the runs added for a study of the band edges with spin–orbit coupling (methods run: r²SCAN, r²SCAN+SOC) used 25 vCPU-minutes.", "A calculation may also rest on runs that weren't added for it."]}}